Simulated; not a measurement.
{"formula": "Mg2AgIn", "space_group": "Pmm2", "property": "orbital make-up of the electronic states", "method": {"name": "r²SCAN, with Löwdin's projections of the states", "program": "our DFT code", "known_error": "In our tests on 61 crystals, our DFT code and VASP agreed within 0.05 eV on a centre and 1 point on a share nine times in ten, but another choice of orbitals often changes a share by 10 to 60% of itself, and typically moves a centre by 0.1 eV, or by 0.3 for an early metal's d and 0.7 for a metal's p."}, "notes": ["Our DFT code projects the states on free atoms' orbitals, made orthogonal by Löwdin's method, and our own script averages over energy, so counts and shares are approximate.", "A shell's centre is the mean energy of the middle 80% of its filled states, over all its element's atoms, and its marks are the means around their 10% and 90% points. Its count includes its share of the bonds, so a formally empty shell has one too.", "Energies are from the Fermi level, and states are counted down to −12 eV, or −17 for In 5s and In 5p. A shell may have gaps between its marks, so its centre is a mean and needn't be a level. Weight in a distant band can pull a mark far out, and the centre too.", "Densities of states are of both spins, and are converged to about 5%, except beside narrow peaks and in dips. Those at the Fermi level are averaged over about 0.1 eV, so beside a steep edge they take in its tail.", "These states are calculated without spin–orbit coupling, which would split In 5p."], "caution": "Some of these results are doubtful; see the notes after them.", "structure": {"cell": {"a": 3.213, "b": 4.842, "c": 5.187}, "sites": [["Mg", "1a", 0, 0, 0], ["Mg", "1b", 0, 0.5, 0.3658], ["Ag", "1c", 0.5, 0, 0.4973], ["In", "1d", 0.5, 0.5, 0.8529]], "relaxed_in": "r²SCAN", "starting_structure": "a calculated one from the Alexandria database"}, "values": {"filled_shells": {"Ag 4d": {"electrons_per_atom": 9.9, "centre_eV": -5.25, "lower_mark_eV": -5.7, "upper_mark_eV": -4.5}, "In 5s": {"electrons_per_atom": 1.5, "centre_eV": -5.81, "lower_mark_eV": -8.5, "upper_mark_eV": -1.6}, "In 5p": {"electrons_per_atom": 3.2, "centre_eV": -3.02, "lower_mark_eV": -6.4, "upper_mark_eV": -0.6}}, "states_at_the_fermi_level_per_eV_per_atom": 0.27, "mean_states_per_eV_per_atom_in_ranges_from_the_fermi_level": {"−1.5 to 0 eV": 0.31, "−0.3 to 0 eV": 0.28, "0 to 0.3 eV": 0.23, "0 to 1.5 eV": 0.3}, "shares_at_the_fermi_level_percent": {"In 5p": 42, "In 5s": 9, "Ag 4d": 3, "the rest": 46}, "states_at_the_fermi_level_per_eV_per_atom_of_its_element": {"Ag 4d": 0.03, "In 5s": 0.095, "In 5p": 0.46}}, "ground_state": {"method": "r²SCAN", "program": "our DFT code", "energy_above_hull_meV_per_atom": 27, "magnetic_order": "none"}, "notes_on_the_results": {"notes": ["Within 1.5 eV of the Fermi level the density of states, per eV and atom and averaged over about 0.1 eV, is highest (0.36) at +1.15 eV. Within 1.5 eV of the Fermi level it is lowest (0.23) at +0.20 eV.", "The rest of the states lies in shells that aren't named, such as most elements' outer s, or in no orbital, as between the atoms. At the Fermi level it is so large that the named shells are a poor description. Most metals' empty p shells aren't projected on, so their neighbours' counts and shares take in part of that weight.", "The remaining notes are on the crystal's structure and ground state.", "Another structure of this formula, one from Alexandria in space group P4/mmm, lies 10 meV per atom below the crystal."]}, "run_times": {"this_property": ["Our DFT code, r²SCAN single point with density of states (4 atoms, 616 k-points, 3,640-point k-mesh for the density of states): 40 s on 4 vCPUs (AMD EPYC)."]}}